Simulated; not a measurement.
{"material": "amorphous Sc₀.₆La₀.₄O₁.₅ on 4H-SiC", "family": "amorphous insulators on GaN and silicon carbide", "design": {"channel": "4H-SiC", "host": "Sc", "guest": "La", "share": 0.4, "nitrogen": 0}, "what": "one periodic stack of amorphous Sc₀.₆La₀.₄O₁.₅ and 4H-SiC(0001), with two interfaces", "formula": "La15Sc23C120H24O69Si120", "method": "Quenched from the melt with the learned potential PET-MAD, and partly relaxed in r²SCAN with the channel's inner planes held. The barriers use this stack's line-up, HSE06 edges for the channel, and dielectric-dependent PBE0 edges for the vibrating glass. The channel is two mirrored halves, whose backs are capped with hydrogen and face each other across a gap.", "check_against_measurements": {"summary": "Barriers for holes were compared with 18 photoemission values from three groups, mostly of simple oxides on GaN. A change of insulator within one group's values was 0.63 eV off, against 1.03 eV for predicting no change, but among the metal oxides alone it was hardly better than predicting no change. Barriers for electrons failed the same check (1.6 eV off, no better than no change), and oxynitrides, the interface's own dipole and the other properties are unchecked.", "properties": {"barrier for holes": {"bar": "missed, with an error in a change of 0.63 eV, where 0.5 was allowed and predicting no change gives 1.03", "least_change_taken_as_resolved": "0.65 eV"}}, "failed": {"barrier for electrons": "an error in a change of 1.63 eV, against a bar of 0.50 and 1.60 for predicting no change"}}, "known_limit": "Against 12 measured cases on GaN and SiC, ten of this method's conduction edges were within about 0.8 eV, as often high as low. MgO's was about 3 eV too low, and that of an oxide of Al and Ti 1.5 eV too high. So a change in the barrier for electrons between insulators was no better than predicting none.", "caveats": ["By our own rule, a cell is partly crystallised if its cations' strongest Bragg peak is over half a perfect crystal's. Glassy ones have 0.15 to 0.4 of it, and some lie between.", "The hybrid's gaps of these glasses can miss those of real films by about 2 eV either way. Silica's is 9.9 eV against a measured 8.9 (Afanas'ev and Stesmans, 2000), and MgO's barriers on GaN are 2.3 eV for holes and 0.1 for electrons, against a measured 1.2 and 2.8 (Supardan and colleagues, 2019)."], "quench_ps": 13.8, "partly_crystallised": false, "strongest_bragg_peak_of_the_cations": 0.404, "barriers_ev": {"electrons": 0.997, "holes": 1.488}, "r2scan_gap_at_one_k_point_ev": 1.368, "largest_force_left_ev_angstrom": 0.115, "structure_from_learned_potential": {"lattice_angstrom": [[9.228, 5.328, 0.0], [-9.228, 5.328, 0.0], [0.0, 0.0, 45.145]], "sites_fractional": [["Si", 0.9998, 0.5038, 0.6094], ["Si", 0.1717, 0.8368, 0.6071], ["Si", 0.0025, 0.9996, 0.6078], ["Si", 0.1649, 0.3344, 0.6086], ["Si", 0.3354, 0.6685, 0.6081], ["Si", 0.3335, 0.1684, 0.6069], ["Si", 0.4989, 0.5014, 0.6076], ["Si", 0.6676, 0.8321, 0.6047], ["Si", 0.4995, 0.0046, 0.6053], ["Si", 0.6681, 0.3348, 0.6073], ["Si", 0.8294, 0.6659, 0.6066], ["Si", 0.8301, 0.1638, 0.6081], ["C", 0.1681, 0.6677, 0.5939], ["C", 0.3333, 0.0033, 0.592], ["C", 0.1669, 0.169, 0.5935], ["C", 0.332, 0.4999, 0.5937], ["C", 0.5002, 0.8357, 0.5929], ["C", 0.4999, 0.3351, 0.5933], ["C", 0.6638, 0.6645, 0.5921], ["C", 0.8361, 0.0009, 0.5931], ["C", 0.6681, 0.1683, 0.5925], ["C", 0.8343, 0.5017, 0.5932], ["C", 0.0006, 0.8324, 0.5935], ["C", 0.9981, 0.334, 0.5947], ["Si", 0.1666, 0.6664, 0.5519], ["Si", 0.3331, 0.0006, 0.5509], ["Si", 0.1666, 0.1674, 0.5517], ["Si", 0.3327, 0.4996, 0.5518], ["Si", 0.5002, 0.8335, 0.5512], ["Si", 0.4998, 0.3337, 0.5516], ["Si", 0.6659, 0.6662, 0.5508], ["Si", 0.8337, 0.0001, 0.5514], ["Si", 0.6673, 0.1672, 0.5512], ["Si", 0.8339, 0.5002, 0.5516], ["Si", 0.0002, 0.8331, 0.5516], ["Si", 0.9996, 0.3336, 0.5523], ["C", 0.1667, 0.5, 0.5374], ["C", 0.3333, 0.8333, 0.5374], ["C", 0.1667, 1.0, 0.5374], ["C", 0.3333, 0.3333, 0.5374], ["C", 0.5, 0.6667, 0.5374], ["C", 0.5, 0.1667, 0.5374], ["C", 0.6667, 0.5, 0.5374], ["C", 0.8333, 0.8333, 0.5374], ["C", 0.6667, 1.0, 0.5374], ["C", 0.8333, 0.3333, 0.5374], ["C", 0.0, 0.6667, 0.5374], ["C", 0.0, 0.1667, 0.5374], ["Si", 0.1667, 0.5, 0.4955], ["Si", 0.3333, 0.8333, 0.4955], ["Si", 0.1667, 1.0, 0.4955], ["Si", 0.3333, 0.3333, 0.4955], ["Si", 0.5, 0.6667, 0.4955], ["Si", 0.5, 0.1667, 0.4955], ["Si", 0.6667, 0.5, 0.4955], ["Si", 0.8333, 0.8333, 0.4955], ["Si", 0.6667, 1.0, 0.4955], ["Si", 0.8333, 0.3333, 0.4955], ["Si", 0.0, 0.6667, 0.4955], ["Si", 0.0, 0.1667, 0.4955], ["C", 0.1667, 0.6667, 0.4815], ["C", 0.3333, 0.0, 0.4815], ["C", 0.1667, 0.1667, 0.4815], ["C", 0.3333, 0.5, 0.4815], ["C", 0.5, 0.8333, 0.4815], ["C", 0.5, 0.3333, 0.4815], ["C", 0.6667, 0.6667, 0.4815], ["C", 0.8333, 0.0, 0.4815], ["C", 0.6667, 0.1667, 0.4815], ["C", 0.8333, 0.5, 0.4815], ["C", 0.0, 0.8333, 0.4815], ["C", 0.0, 0.3333, 0.4815], ["Si", 0.1667, 0.6667, 0.4397], ["Si", 0.3333, 0.0, 0.4397], ["Si", 0.1667, 0.1667, 0.4397], ["Si", 0.3333, 0.5, 0.4397], ["Si", 0.5, 0.8333, 0.4397], ["Si", 0.5, 0.3333, 0.4397], ["Si", 0.6667, 0.6667, 0.4397], ["Si", 0.8333, 0.0, 0.4397], ["Si", 0.6667, 0.1667, 0.4397], ["Si", 0.8333, 0.5, 0.4397], ["Si", 0.0, 0.8333, 0.4397], ["Si", 0.0, 0.3333, 0.4397], ["C", 1.0, 0.5, 0.4259], ["C", 0.1667, 0.8333, 0.4259], ["C", 0.0, 0.0, 0.4259], ["C", 0.1667, 0.3333, 0.4259], ["C", 0.3333, 0.6667, 0.4259], ["C", 0.3333, 0.1667, 0.4259], ["C", 0.5, 0.5, 0.4259], ["C", 0.6667, 0.8333, 0.4259], ["C", 0.5, 1.0, 0.4259], ["C", 0.6667, 0.3333, 0.4259], ["C", 0.8333, 0.6667, 0.4259], ["C", 0.8333, 0.1667, 0.4259], ["Si", 1.0, 0.5, 0.3839], ["Si", 0.1667, 0.8333, 0.3839], ["Si", 0.0, 0.0, 0.3839], ["Si", 0.1667, 0.3333, 0.3839], ["Si", 0.3333, 0.6667, 0.3839], ["Si", 0.3333, 0.1667, 0.3839], ["Si", 0.5, 0.5, 0.3839], ["Si", 0.6667, 0.8333, 0.3839], ["Si", 0.5, 1.0, 0.3839], ["Si", 0.6667, 0.3333, 0.3839], ["Si", 0.8333, 0.6667, 0.3839], ["Si", 0.8333, 0.1667, 0.3839], ["C", 0.1667, 0.6667, 0.37], ["C", 0.3333, 0.0, 0.37], ["C", 0.1667, 0.1667, 0.37], ["C", 0.3333, 0.5, 0.37], ["C", 0.5, 0.8333, 0.37], ["C", 0.5, 0.3333, 0.37], ["C", 0.6667, 0.6667, 0.37], ["C", 0.8333, 0.0, 0.37], ["C", 0.6667, 0.1667, 0.37], ["C", 0.8333, 0.5, 0.37], ["C", 0.0, 0.8333, 0.37], ["C", 0.0, 0.3333, 0.37], ["H", 0.1667, 0.6667, 0.3463], ["H", 0.3333, 0.0, 0.3463], ["H", 0.1667, 0.1667, 0.3463], ["H", 0.3333, 0.5, 0.3463], ["H", 0.5, 0.8333, 0.3463], ["H", 0.5, 0.3333, 0.3463], ["H", 0.6667, 0.6667, 0.3463], ["H", 0.8333, 0.0, 0.3463], ["H", 0.6667, 0.1667, 0.3463], ["H", 0.8333, 0.5, 0.3463], ["H", 0.0, 0.8333, 0.3463], ["H", 0.0, 0.3333, 0.3463], ["Si", 0.0011, 0.5024, 0.9996], ["Si", 0.17, 0.8351, 0.9994], ["Si", 0.0016, 0.0027, 0.0007], ["Si", 0.1666, 0.3336, 0.9999], ["Si", 0.3353, 0.6677, 0.9989], ["Si", 0.3354, 0.1685, 0.0001], ["Si", 0.5027, 0.4998, 0.9994], ["Si", 0.6658, 0.8321, 1.0], ["Si", 0.5003, 0.9986, 0.9997], ["Si", 0.6673, 0.3333, 0.9993], ["Si", 0.8338, 0.6669, 1.0], ["Si", 0.8283, 0.1598, 0.0005], ["C", 0.1689, 0.6678, 0.0133], ["C", 0.3346, 0.001, 0.0136], ["C", 0.1687, 0.1684, 0.0137], ["C", 0.3349, 0.5009, 0.013], ["C", 0.4996, 0.8329, 0.0135], ["C", 0.5015, 0.3339, 0.0137], ["C", 0.6674, 0.6658, 0.0138], ["C", 0.8333, 0.9975, 0.0146], ["C", 0.665, 0.166, 0.0137], ["C", 0.8337, 0.5004, 0.0133], ["C", 0.0018, 0.8338, 0.0133], ["C", 0.9982, 0.3324, 0.013], ["Si", 0.1673, 0.6669, 0.0555], ["Si", 0.3336, 0.0002, 0.0557], ["Si", 0.1671, 0.1671, 0.0558], ["Si", 0.3337, 0.5004, 0.0554], ["Si", 0.4997, 0.8332, 0.0556], ["Si", 0.5003, 0.3335, 0.0557], ["Si", 0.6668, 0.6664, 0.0557], ["Si", 0.8332, 0.9994, 0.056], ["Si", 0.6661, 0.1665, 0.0557], ["Si", 0.8332, 0.4999, 0.0556], ["Si", 0.0002, 0.8332, 0.0556], ["Si", 0.9996, 0.3333, 0.0554], ["C", 0.1667, 0.5, 0.0696], ["C", 0.3333, 0.8333, 0.0696], ["C", 0.1667, 1.0, 0.0696], ["C", 0.3333, 0.3333, 0.0696], ["C", 0.5, 0.6667, 0.0696], ["C", 0.5, 0.1667, 0.0696], ["C", 0.6667, 0.5, 0.0696], ["C", 0.8333, 0.8333, 0.0696], ["C", 0.6667, 1.0, 0.0696], ["C", 0.8333, 0.3333, 0.0696], ["C", 0.0, 0.6667, 0.0696], ["C", 0.0, 0.1667, 0.0696], ["Si", 0.1667, 0.5, 0.1115], ["Si", 0.3333, 0.8333, 0.1115], ["Si", 0.1667, 1.0, 0.1115], ["Si", 0.3333, 0.3333, 0.1115], ["Si", 0.5, 0.6667, 0.1115], ["Si", 0.5, 0.1667, 0.1115], ["Si", 0.6667, 0.5, 0.1115], ["Si", 0.8333, 0.8333, 0.1115], ["Si", 0.6667, 1.0, 0.1115], ["Si", 0.8333, 0.3333, 0.1115], ["Si", 0.0, 0.6667, 0.1115], ["Si", 0.0, 0.1667, 0.1115], ["C", 0.1667, 0.6667, 0.1255], ["C", 0.3333, 0.0, 0.1255], ["C", 0.1667, 0.1667, 0.1255], ["C", 0.3333, 0.5, 0.1255], ["C", 0.5, 0.8333, 0.1255], ["C", 0.5, 0.3333, 0.1255], ["C", 0.6667, 0.6667, 0.1255], ["C", 0.8333, 0.0, 0.1255], ["C", 0.6667, 0.1667, 0.1255], ["C", 0.8333, 0.5, 0.1255], ["C", 0.0, 0.8333, 0.1255], ["C", 0.0, 0.3333, 0.1255], ["Si", 0.1667, 0.6667, 0.1673], ["Si", 0.3333, 0.0, 0.1673], ["Si", 0.1667, 0.1667, 0.1673], ["Si", 0.3333, 0.5, 0.1673], ["Si", 0.5, 0.8333, 0.1673], ["Si", 0.5, 0.3333, 0.1673], ["Si", 0.6667, 0.6667, 0.1673], ["Si", 0.8333, 0.0, 0.1673], ["Si", 0.6667, 0.1667, 0.1673], ["Si", 0.8333, 0.5, 0.1673], ["Si", 0.0, 0.8333, 0.1673], ["Si", 0.0, 0.3333, 0.1673], ["C", 1.0, 0.5, 0.1811], ["C", 0.1667, 0.8333, 0.1811], ["C", 0.0, 0.0, 0.1811], ["C", 0.1667, 0.3333, 0.1811], ["C", 0.3333, 0.6667, 0.1811], ["C", 0.3333, 0.1667, 0.1811], ["C", 0.5, 0.5, 0.1811], ["C", 0.6667, 0.8333, 0.1811], ["C", 0.5, 1.0, 0.1811], ["C", 0.6667, 0.3333, 0.1811], ["C", 0.8333, 0.6667, 0.1811], ["C", 0.8333, 0.1667, 0.1811], ["Si", 1.0, 0.5, 0.2231], ["Si", 0.1667, 0.8333, 0.2231], ["Si", 0.0, 0.0, 0.2231], ["Si", 0.1667, 0.3333, 0.2231], ["Si", 0.3333, 0.6667, 0.2231], ["Si", 0.3333, 0.1667, 0.2231], ["Si", 0.5, 0.5, 0.2231], ["Si", 0.6667, 0.8333, 0.2231], ["Si", 0.5, 1.0, 0.2231], ["Si", 0.6667, 0.3333, 0.2231], ["Si", 0.8333, 0.6667, 0.2231], ["Si", 0.8333, 0.1667, 0.2231], ["C", 0.1667, 0.6667, 0.2371], ["C", 0.3333, 0.0, 0.2371], ["C", 0.1667, 0.1667, 0.2371], ["C", 0.3333, 0.5, 0.2371], ["C", 0.5, 0.8333, 0.2371], ["C", 0.5, 0.3333, 0.2371], ["C", 0.6667, 0.6667, 0.2371], ["C", 0.8333, 0.0, 0.2371], ["C", 0.6667, 0.1667, 0.2371], ["C", 0.8333, 0.5, 0.2371], ["C", 0.0, 0.8333, 0.2371], ["C", 0.0, 0.3333, 0.2371], ["H", 0.1667, 0.6667, 0.2608], ["H", 0.3333, 0.0, 0.2608], ["H", 0.1667, 0.1667, 0.2608], ["H", 0.3333, 0.5, 0.2608], ["H", 0.5, 0.8333, 0.2608], ["H", 0.5, 0.3333, 0.2608], ["H", 0.6667, 0.6667, 0.2608], ["H", 0.8333, 0.0, 0.2608], ["H", 0.6667, 0.1667, 0.2608], ["H", 0.8333, 0.5, 0.2608], ["H", 0.0, 0.8333, 0.2608], ["H", 0.0, 0.3333, 0.2608], ["O", 0.1682, 0.3383, 0.9634], ["La", 0.6156, 0.9222, 0.6685], ["O", 0.5841, 0.2772, 0.9038], ["Sc", 0.1717, 0.0337, 0.9337], ["O", 0.1724, 0.4912, 0.7076], ["O", 0.2221, 0.434, 0.8446], ["O", 0.8637, 0.7709, 0.8064], ["La", 0.2959, 0.6831, 0.8073], ["O", 0.4935, 0.0064, 0.6411], ["Sc", 0.3535, 0.8333, 0.9318], ["O", 0.8321, 0.8325, 0.6926], ["O", 0.3302, 0.0054, 0.9131], ["O", 0.3299, 0.339, 0.6932], ["O", 0.44, 0.8426, 0.8915], ["Sc", 0.1574, 0.1531, 0.6721], ["O", 0.4939, 0.9934, 0.9628], ["O", 0.7045, 0.0058, 0.7136], ["O", 0.4483, 0.4863, 0.9012], ["Sc", 0.8705, 0.7089, 0.7631], ["Sc", 0.8713, 0.9816, 0.7254], ["O", 0.5035, 0.4975, 0.9628], ["O", 0.3353, 0.9121, 0.8265], ["O", 0.9179, 0.2901, 0.8817], ["La", 0.1826, 0.0224, 0.8057], ["O", 0.3807, 0.8817, 0.7031], ["O", 0.1884, 0.4478, 0.9076], ["La", 0.9595, 0.9636, 0.8735], ["O", 0.1649, 0.3355, 0.6453], ["O", 0.8829, 0.3785, 0.7311], ["Sc", 0.3357, 0.4947, 0.9402], ["O", 0.9976, 0.5101, 0.6453], ["O", 0.0634, 0.9251, 0.7605], ["O", 0.2643, 0.7486, 0.758], ["O", 0.7375, 0.7637, 0.9026], ["O", 0.5093, 0.6809, 0.6932], ["O", 0.123, 0.4388, 0.7749], ["Sc", 0.4992, 0.1586, 0.9395], ["Sc", 0.8839, 0.2842, 0.7717], ["La", 0.909, 0.6158, 0.8313], ["O", 0.2698, 0.2852, 0.7875], ["O", 0.6607, 0.3307, 0.9628], ["Sc", 0.2217, 0.9099, 0.738], ["O", 0.1778, 0.838, 0.9628], ["La", 0.5046, 0.4642, 0.8075], ["O", 0.7467, 0.8177, 0.7539], ["O", 0.0055, 0.007, 0.9641], ["O", 0.9008, 0.5223, 0.9043], ["La", 0.6674, 0.5056, 0.9209], ["Sc", 0.5091, 0.0521, 0.7979], ["O", 0.5047, 0.1825, 0.6956], ["Sc", 0.6695, 0.6501, 0.6769], ["Sc", 0.1118, 0.2971, 0.8125], ["O", 0.6657, 0.8266, 0.9642], ["La", 0.7797, 0.9319, 0.7992], ["O", 0.3696, 0.0634, 0.7681], ["O", 0.1841, 0.9957, 0.6969], ["O", 0.0237, 0.1685, 0.7016], ["O", 0.1412, 0.6476, 0.8483], ["Sc", 0.3222, 0.5183, 0.6748], ["O", 0.5057, 0.6684, 0.8214], ["O", 0.8115, 0.6675, 0.6421], ["La", 0.0016, 0.7575, 0.6768], ["O", 0.6634, 0.4741, 0.8464], ["Sc", 0.0751, 0.5713, 0.7448], ["O", 0.03, 0.0926, 0.8275], ["Sc", 0.8295, 0.8433, 0.9421], ["O", 0.9405, 0.1347, 0.7624], ["O", 0.6689, 0.4896, 0.6965], ["O", 0.6644, 0.333, 0.6427], ["O", 0.3351, 0.1688, 0.6437], ["O", 0.0013, 0.5124, 0.9633], ["La", 0.4976, 0.808, 0.7374], ["O", 0.6059, 0.1612, 0.8376], ["O", 0.6751, 0.2008, 0.7739], ["O", 0.3392, 0.1671, 0.9632], ["O", 0.0219, 0.7077, 0.7258], ["O", 0.0151, 0.0029, 0.6434], ["Sc", 0.7863, 0.1659, 0.8511], ["O", 0.814, 0.1409, 0.9649], ["Sc", 0.5421, 0.2732, 0.8612], ["Sc", 0.3557, 0.0039, 0.6739], ["O", 0.3509, 0.6709, 0.6437], ["O", 0.3397, 0.6687, 0.9616], ["O", 0.5019, 0.5058, 0.6442], ["O", 0.8157, 0.1462, 0.6441], ["O", 0.6595, 0.5116, 0.7684], ["Sc", 0.0773, 0.5121, 0.8821], ["O", 0.0834, 0.8665, 0.8527], ["O", 0.5397, 0.8918, 0.7867], ["O", 0.1902, 0.8514, 0.6428], ["O", 0.8357, 0.6712, 0.9625], ["O", 0.006, 0.8534, 0.9174], ["Sc", 0.0159, 0.6777, 0.9344], ["O", 0.9632, 0.5901, 0.7827], ["O", 0.7434, 0.9596, 0.853], ["O", 0.9032, 0.2613, 0.8159], ["La", 0.9526, 0.3069, 0.9336], ["Sc", 0.5153, 0.3345, 0.6697], ["La", 0.9347, 0.328, 0.6816], ["O", 0.1424, 0.1522, 0.902], ["La", 0.624, 0.3192, 0.7376], ["O", 0.175, 0.7068, 0.9071], ["Sc", 0.2547, 0.8536, 0.8695], ["La", 0.1906, 0.3082, 0.7392], ["O", 0.358, 0.2542, 0.8483], ["Sc", 0.2682, 0.3375, 0.8783], ["La", 0.5494, 0.7318, 0.8722]]}, "structure_after_r2scan": {"lattice_angstrom": [[9.228, 5.328, 0.0], [-9.228, 5.328, 0.0], [0.0, 0.0, 45.145]], "sites_fractional": [["Si", 0.9991, 0.503, 0.6097], ["Si", 0.1707, 0.8352, 0.6075], ["Si", 0.0041, 0.9984, 0.6082], ["Si", 0.1635, 0.333, 0.6088], ["Si", 0.334, 0.6657, 0.6083], ["Si", 0.3326, 0.167, 0.6071], ["Si", 0.4964, 0.4987, 0.6079], ["Si", 0.6672, 0.8334, 0.5973], ["Si", 0.499, 0.0068, 0.6054], ["Si", 0.6681, 0.3344, 0.6075], ["Si", 0.8303, 0.6662, 0.6069], ["Si", 0.8287, 0.1647, 0.6083], ["C", 0.1683, 0.6669, 0.5942], ["C", 0.3321, 0.002, 0.5922], ["C", 0.1661, 0.168, 0.5937], ["C", 0.3311, 0.4986, 0.5938], ["C", 0.4998, 0.8357, 0.5931], ["C", 0.4997, 0.3345, 0.5936], ["C", 0.6629, 0.6641, 0.5924], ["C", 0.8362, 0.0006, 0.5935], ["C", 0.6675, 0.1682, 0.5924], ["C", 0.8338, 0.5019, 0.5935], ["C", 0.0002, 0.8317, 0.5936], ["C", 0.9972, 0.3332, 0.5949], ["Si", 0.1662, 0.6658, 0.5521], ["Si", 0.3329, 0.0009, 0.551], ["Si", 0.167, 0.1671, 0.5518], ["Si", 0.3319, 0.4986, 0.5519], ["Si", 0.499, 0.8335, 0.5503], ["Si", 0.4994, 0.3332, 0.5517], ["Si", 0.6657, 0.6649, 0.5501], ["Si", 0.8349, 0.0011, 0.5506], ["Si", 0.6672, 0.1679, 0.5513], ["Si", 0.8343, 0.5004, 0.5519], ["Si", 0.0008, 0.8328, 0.5518], ["Si", 0.9993, 0.3338, 0.5524], ["C", 0.1667, 0.5, 0.5374], ["C", 0.3333, 0.8333, 0.5374], ["C", 0.1667, 1.0, 0.5374], ["C", 0.3333, 0.3333, 0.5374], ["C", 0.5, 0.6667, 0.5374], ["C", 0.5, 0.1667, 0.5374], ["C", 0.6667, 0.5, 0.5374], ["C", 0.8333, 0.8333, 0.5374], ["C", 0.6667, 1.0, 0.5374], ["C", 0.8333, 0.3333, 0.5374], ["C", 0.0, 0.6667, 0.5374], ["C", 0.0, 0.1667, 0.5374], ["Si", 0.1667, 0.5, 0.4955], ["Si", 0.3333, 0.8333, 0.4955], ["Si", 0.1667, 1.0, 0.4955], ["Si", 0.3333, 0.3333, 0.4955], ["Si", 0.5, 0.6667, 0.4955], ["Si", 0.5, 0.1667, 0.4955], ["Si", 0.6667, 0.5, 0.4955], ["Si", 0.8333, 0.8333, 0.4955], ["Si", 0.6667, 1.0, 0.4955], ["Si", 0.8333, 0.3333, 0.4955], ["Si", 0.0, 0.6667, 0.4955], ["Si", 0.0, 0.1667, 0.4955], ["C", 0.1667, 0.6667, 0.4815], ["C", 0.3333, 0.0, 0.4815], ["C", 0.1667, 0.1667, 0.4815], ["C", 0.3333, 0.5, 0.4815], ["C", 0.5, 0.8333, 0.4815], ["C", 0.5, 0.3333, 0.4815], ["C", 0.6667, 0.6667, 0.4815], ["C", 0.8333, 0.0, 0.4815], ["C", 0.6667, 0.1667, 0.4815], ["C", 0.8333, 0.5, 0.4815], ["C", 0.0, 0.8333, 0.4815], ["C", 0.0, 0.3333, 0.4815], ["Si", 0.1667, 0.6667, 0.4397], ["Si", 0.3333, 0.0, 0.4397], ["Si", 0.1667, 0.1667, 0.4397], ["Si", 0.3333, 0.5, 0.4397], ["Si", 0.5, 0.8333, 0.4397], ["Si", 0.5, 0.3333, 0.4397], ["Si", 0.6667, 0.6667, 0.4397], ["Si", 0.8333, 0.0, 0.4397], ["Si", 0.6667, 0.1667, 0.4397], ["Si", 0.8333, 0.5, 0.4397], ["Si", 0.0, 0.8333, 0.4397], ["Si", 0.0, 0.3333, 0.4397], ["C", 1.0, 0.5, 0.4259], ["C", 0.1667, 0.8333, 0.4259], ["C", 0.0, 0.0, 0.4259], ["C", 0.1667, 0.3333, 0.4259], ["C", 0.3333, 0.6667, 0.4259], ["C", 0.3333, 0.1667, 0.4259], ["C", 0.5, 0.5, 0.4259], ["C", 0.6667, 0.8333, 0.4259], ["C", 0.5, 1.0, 0.4259], ["C", 0.6667, 0.3333, 0.4259], ["C", 0.8333, 0.6667, 0.4259], ["C", 0.8333, 0.1667, 0.4259], ["Si", 1.0, 0.5, 0.3839], ["Si", 0.1667, 0.8333, 0.3839], ["Si", 0.0, 0.0, 0.3839], ["Si", 0.1667, 0.3333, 0.3839], ["Si", 0.3333, 0.6667, 0.3839], ["Si", 0.3333, 0.1667, 0.3839], ["Si", 0.5, 0.5, 0.3839], ["Si", 0.6667, 0.8333, 0.3839], ["Si", 0.5, 1.0, 0.3839], ["Si", 0.6667, 0.3333, 0.3839], ["Si", 0.8333, 0.6667, 0.3839], ["Si", 0.8333, 0.1667, 0.3839], ["C", 0.1667, 0.6667, 0.37], ["C", 0.3333, 0.0, 0.37], ["C", 0.1667, 0.1667, 0.37], ["C", 0.3333, 0.5, 0.37], ["C", 0.5, 0.8333, 0.37], ["C", 0.5, 0.3333, 0.37], ["C", 0.6667, 0.6667, 0.37], ["C", 0.8333, 0.0, 0.37], ["C", 0.6667, 0.1667, 0.37], ["C", 0.8333, 0.5, 0.37], ["C", 0.0, 0.8333, 0.37], ["C", 0.0, 0.3333, 0.37], ["H", 0.1667, 0.6667, 0.3463], ["H", 0.3333, 0.0, 0.3463], ["H", 0.1667, 0.1667, 0.3463], ["H", 0.3333, 0.5, 0.3463], ["H", 0.5, 0.8333, 0.3463], ["H", 0.5, 0.3333, 0.3463], ["H", 0.6667, 0.6667, 0.3463], ["H", 0.8333, 0.0, 0.3463], ["H", 0.6667, 0.1667, 0.3463], ["H", 0.8333, 0.5, 0.3463], ["H", 0.0, 0.8333, 0.3463], ["H", 0.0, 0.3333, 0.3463], ["Si", 0.0007, 0.5024, 0.0002], ["Si", 0.169, 0.834, 0.9996], ["Si", 0.0008, 0.0014, 0.001], ["Si", 0.1648, 0.3325, 0.0001], ["Si", 0.3343, 0.6667, 0.9994], ["Si", 0.3343, 0.1674, 0.0004], ["Si", 0.5016, 0.4986, 0.9995], ["Si", 0.6651, 0.8312, 0.0004], ["Si", 0.4996, 0.9976, 1.0], ["Si", 0.6667, 0.332, 0.9994], ["Si", 0.8325, 0.6657, 0.0001], ["Si", 0.8282, 0.1589, 0.0004], ["C", 0.1686, 0.6675, 0.0136], ["C", 0.3338, 0.0001, 0.0138], ["C", 0.1678, 0.1675, 0.0139], ["C", 0.3339, 0.4999, 0.0132], ["C", 0.4991, 0.8322, 0.0138], ["C", 0.5008, 0.3329, 0.0138], ["C", 0.6665, 0.6648, 0.0139], ["C", 0.8329, 0.9969, 0.0148], ["C", 0.6648, 0.165, 0.0138], ["C", 0.8326, 0.4996, 0.0135], ["C", 0.0009, 0.8326, 0.0134], ["C", 0.9973, 0.3319, 0.0132], ["Si", 0.1673, 0.667, 0.0555], ["Si", 0.3334, 0.9999, 0.0556], ["Si", 0.1669, 0.1669, 0.0558], ["Si", 0.3335, 0.5002, 0.0554], ["Si", 0.4996, 0.8331, 0.0556], ["Si", 0.5002, 0.3333, 0.0556], ["Si", 0.6666, 0.6661, 0.0556], ["Si", 0.8332, 0.9993, 0.056], ["Si", 0.666, 0.1663, 0.0556], ["Si", 0.8328, 0.4997, 0.0555], ["Si", 0.0, 0.8329, 0.0555], ["Si", 0.9993, 0.333, 0.0554], ["C", 0.1667, 0.5, 0.0696], ["C", 0.3333, 0.8333, 0.0696], ["C", 0.1667, 1.0, 0.0696], ["C", 0.3333, 0.3333, 0.0696], ["C", 0.5, 0.6667, 0.0696], ["C", 0.5, 0.1667, 0.0696], ["C", 0.6667, 0.5, 0.0696], ["C", 0.8333, 0.8333, 0.0696], ["C", 0.6667, 1.0, 0.0696], ["C", 0.8333, 0.3333, 0.0696], ["C", 0.0, 0.6667, 0.0696], ["C", 0.0, 0.1667, 0.0696], ["Si", 0.1667, 0.5, 0.1115], ["Si", 0.3333, 0.8333, 0.1115], ["Si", 0.1667, 1.0, 0.1115], ["Si", 0.3333, 0.3333, 0.1115], ["Si", 0.5, 0.6667, 0.1115], ["Si", 0.5, 0.1667, 0.1115], ["Si", 0.6667, 0.5, 0.1115], ["Si", 0.8333, 0.8333, 0.1115], ["Si", 0.6667, 1.0, 0.1115], ["Si", 0.8333, 0.3333, 0.1115], ["Si", 0.0, 0.6667, 0.1115], ["Si", 0.0, 0.1667, 0.1115], ["C", 0.1667, 0.6667, 0.1255], ["C", 0.3333, 0.0, 0.1255], ["C", 0.1667, 0.1667, 0.1255], ["C", 0.3333, 0.5, 0.1255], ["C", 0.5, 0.8333, 0.1255], ["C", 0.5, 0.3333, 0.1255], ["C", 0.6667, 0.6667, 0.1255], ["C", 0.8333, 0.0, 0.1255], ["C", 0.6667, 0.1667, 0.1255], ["C", 0.8333, 0.5, 0.1255], ["C", 0.0, 0.8333, 0.1255], ["C", 0.0, 0.3333, 0.1255], ["Si", 0.1667, 0.6667, 0.1673], ["Si", 0.3333, 0.0, 0.1673], ["Si", 0.1667, 0.1667, 0.1673], ["Si", 0.3333, 0.5, 0.1673], ["Si", 0.5, 0.8333, 0.1673], ["Si", 0.5, 0.3333, 0.1673], ["Si", 0.6667, 0.6667, 0.1673], ["Si", 0.8333, 0.0, 0.1673], ["Si", 0.6667, 0.1667, 0.1673], ["Si", 0.8333, 0.5, 0.1673], ["Si", 0.0, 0.8333, 0.1673], ["Si", 0.0, 0.3333, 0.1673], ["C", 1.0, 0.5, 0.1811], ["C", 0.1667, 0.8333, 0.1811], ["C", 0.0, 0.0, 0.1811], ["C", 0.1667, 0.3333, 0.1811], ["C", 0.3333, 0.6667, 0.1811], ["C", 0.3333, 0.1667, 0.1811], ["C", 0.5, 0.5, 0.1811], ["C", 0.6667, 0.8333, 0.1811], ["C", 0.5, 1.0, 0.1811], ["C", 0.6667, 0.3333, 0.1811], ["C", 0.8333, 0.6667, 0.1811], ["C", 0.8333, 0.1667, 0.1811], ["Si", 1.0, 0.5, 0.2231], ["Si", 0.1667, 0.8333, 0.2231], ["Si", 0.0, 0.0, 0.2231], ["Si", 0.1667, 0.3333, 0.2231], ["Si", 0.3333, 0.6667, 0.2231], ["Si", 0.3333, 0.1667, 0.2231], ["Si", 0.5, 0.5, 0.2231], ["Si", 0.6667, 0.8333, 0.2231], ["Si", 0.5, 1.0, 0.2231], ["Si", 0.6667, 0.3333, 0.2231], ["Si", 0.8333, 0.6667, 0.2231], ["Si", 0.8333, 0.1667, 0.2231], ["C", 0.1667, 0.6667, 0.2371], ["C", 0.3333, 0.0, 0.2371], ["C", 0.1667, 0.1667, 0.2371], ["C", 0.3333, 0.5, 0.2371], ["C", 0.5, 0.8333, 0.2371], ["C", 0.5, 0.3333, 0.2371], ["C", 0.6667, 0.6667, 0.2371], ["C", 0.8333, 0.0, 0.2371], ["C", 0.6667, 0.1667, 0.2371], ["C", 0.8333, 0.5, 0.2371], ["C", 0.0, 0.8333, 0.2371], ["C", 0.0, 0.3333, 0.2371], ["H", 0.1667, 0.6667, 0.2608], ["H", 0.3333, 0.0, 0.2608], ["H", 0.1667, 0.1667, 0.2608], ["H", 0.3333, 0.5, 0.2608], ["H", 0.5, 0.8333, 0.2608], ["H", 0.5, 0.3333, 0.2608], ["H", 0.6667, 0.6667, 0.2608], ["H", 0.8333, 0.0, 0.2608], ["H", 0.6667, 0.1667, 0.2608], ["H", 0.8333, 0.5, 0.2608], ["H", 0.0, 0.8333, 0.2608], ["H", 0.0, 0.3333, 0.2608], ["O", 0.164, 0.3371, 0.9638], ["La", 0.6063, 0.9095, 0.6675], ["O", 0.5771, 0.2737, 0.9041], ["Sc", 0.1694, 0.0307, 0.9342], ["O", 0.1702, 0.4906, 0.708], ["O", 0.1884, 0.4222, 0.849], ["O", 0.8014, 0.7244, 0.8068], ["La", 0.2886, 0.686, 0.807], ["O", 0.4922, 0.0055, 0.6411], ["Sc", 0.3491, 0.8296, 0.9325], ["O", 0.8244, 0.8307, 0.6917], ["O", 0.3266, 0.0007, 0.9135], ["O", 0.3284, 0.3371, 0.6933], ["O", 0.4367, 0.8385, 0.8923], ["Sc", 0.1581, 0.1533, 0.6722], ["O", 0.4914, 0.9914, 0.9631], ["O", 0.7016, 0.0085, 0.7117], ["O", 0.4434, 0.4861, 0.9016], ["Sc", 0.8504, 0.6931, 0.7632], ["Sc", 0.8651, 0.9835, 0.7235], ["O", 0.5006, 0.4953, 0.9631], ["O", 0.339, 0.917, 0.8279], ["O", 0.9082, 0.2822, 0.882], ["La", 0.2076, 0.0469, 0.8097], ["O", 0.404, 0.8771, 0.6978], ["O", 0.181, 0.441, 0.9089], ["La", 0.9566, 0.9629, 0.8741], ["O", 0.1643, 0.3338, 0.6456], ["O", 0.8798, 0.3757, 0.7305], ["Sc", 0.3317, 0.4922, 0.9409], ["O", 0.9975, 0.5085, 0.6457], ["O", 0.0562, 0.9125, 0.7691], ["O", 0.2572, 0.7524, 0.7568], ["O", 0.7368, 0.765, 0.9028], ["O", 0.5048, 0.6706, 0.6948], ["O", 0.1168, 0.4409, 0.7752], ["Sc", 0.4964, 0.1559, 0.94], ["Sc", 0.8823, 0.2834, 0.7713], ["La", 0.9056, 0.6168, 0.8322], ["O", 0.2752, 0.3001, 0.7884], ["O", 0.6607, 0.327, 0.9629], ["Sc", 0.1999, 0.9086, 0.7422], ["O", 0.1755, 0.8365, 0.9629], ["La", 0.5223, 0.4782, 0.8075], ["O", 0.7489, 0.8207, 0.7527], ["O", 0.0045, 0.0033, 0.9645], ["O", 0.8944, 0.5143, 0.9061], ["La", 0.6658, 0.5046, 0.9209], ["Sc", 0.5115, 0.0502, 0.7981], ["O", 0.4951, 0.1763, 0.6953], ["Sc", 0.6632, 0.6408, 0.6784], ["Sc", 0.1102, 0.3006, 0.8133], ["O", 0.6655, 0.8252, 0.9647], ["La", 0.794, 0.9382, 0.7982], ["O", 0.3697, 0.0652, 0.7687], ["O", 0.18, 0.989, 0.699], ["O", 0.023, 0.1678, 0.701], ["O", 0.1382, 0.6496, 0.8484], ["Sc", 0.3181, 0.5152, 0.6753], ["O", 0.4721, 0.6465, 0.8233], ["O", 0.8067, 0.6694, 0.6423], ["La", 0.9958, 0.7574, 0.6771], ["O", 0.6639, 0.4772, 0.8499], ["Sc", 0.0667, 0.5701, 0.7449], ["O", 0.0313, 0.0943, 0.8275], ["Sc", 0.8285, 0.8438, 0.9425], ["O", 0.9424, 0.1362, 0.7607], ["O", 0.6702, 0.4828, 0.6962], ["O", 0.6654, 0.3302, 0.6429], ["O", 0.3331, 0.166, 0.6438], ["O", 0.0023, 0.5155, 0.964], ["La", 0.4962, 0.8102, 0.7372], ["O", 0.6054, 0.1675, 0.837], ["O", 0.6739, 0.1979, 0.7738], ["O", 0.3375, 0.165, 0.9636], ["O", 0.0079, 0.7086, 0.7275], ["O", 0.0137, 0.0003, 0.6438], ["Sc", 0.7803, 0.1622, 0.8507], ["O", 0.8153, 0.1393, 0.9649], ["Sc", 0.5388, 0.2736, 0.8619], ["Sc", 0.3518, 0.9965, 0.6739], ["O", 0.3591, 0.6737, 0.6437], ["O", 0.3375, 0.6669, 0.9622], ["O", 0.502, 0.5053, 0.6445], ["O", 0.8127, 0.1407, 0.6439], ["O", 0.6463, 0.5045, 0.7643], ["Sc", 0.0795, 0.5, 0.8803], ["O", 0.0788, 0.8661, 0.852], ["O", 0.5418, 0.8891, 0.7872], ["O", 0.1853, 0.8481, 0.6433], ["O", 0.8342, 0.671, 0.9627], ["O", 0.0043, 0.8518, 0.9174], ["Sc", 0.0138, 0.6751, 0.9343], ["O", 0.95, 0.5797, 0.7829], ["O", 0.7413, 0.9572, 0.852], ["O", 0.8967, 0.2486, 0.815], ["La", 0.942, 0.3132, 0.9341], ["Sc", 0.5136, 0.3291, 0.6691], ["La", 0.9306, 0.3232, 0.6814], ["O", 0.1406, 0.1493, 0.9023], ["La", 0.6158, 0.3079, 0.737], ["O", 0.1716, 0.7006, 0.907], ["Sc", 0.249, 0.8485, 0.8706], ["La", 0.1885, 0.3109, 0.7396], ["O", 0.356, 0.258, 0.8482], ["Sc", 0.263, 0.3355, 0.8795], ["La", 0.5483, 0.7322, 0.8723]]}, "definitions": "The barrier for holes is the channel's valence edge less the insulator's, and that for electrons is the insulator's conduction edge less the channel's. By our own rule, the glass's valence edge passes over one filled level for every 20 anions, which in oxides usually puts it 0.2 to 0.7 eV under the highest, and with nitrogen can put it further. Its conduction edge passes over up to as many empty levels that are spread over fewer than ten atoms.", "run_times": ["r²SCAN and HSE06 on the channel's crystal (8 atoms): 8 s on 16 vCPUs (Intel Xeon).", "melt, quench and vibrations of the glass with PET-MAD, 6 runs (100 atoms): 1,692 to 2,012 s each on 4 vCPUs (AMD EPYC).", "r²SCAN relaxation of the glass in the DFT code, 6 runs (100 atoms): 200 to 399 s each on 16 vCPUs (AMD EPYC, Intel Xeon).", "levels of the glass in the DFT code, once with HSE06 and twice with dielectric-dependent PBE0, 6 runs (100 atoms): 235 to 506 s each on 16 vCPUs (AMD EPYC, Intel Xeon).", "melt and quench of the insulator on the channel with PET-MAD, 10 runs (275 atoms): 928 to 2,354 s each on 16 vCPUs (AMD EPYC, Intel Xeon).", "r²SCAN relaxation of the stack in the DFT code, 10 runs (371 atoms): 235 to 701 s each on 16 vCPUs (AMD EPYC, Intel Xeon)."]}